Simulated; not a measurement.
{"property": "binding energies and charge levels of a defect pair", "host": "bulk 2H-MoS₂", "formula": "MoS2", "space_group": "P6_3/mmc", "defect": "P on a site of S next to Re on a site of Mo", "symbol": "P_S–Re_Mo", "method": "The defects' values and the gaps are calculated by DFT, and not measured. The main ones are the hybrid HSE06's, with r²SCAN's beside them where those were obtained. The program is the DFT code, a plane-wave PAW code, at 420 eV, with one mean-value k-point in each supercell. In every functional the cell is held at the measured lattice, and the host's sites and the distances between them are r²SCAN's. At each charge r²SCAN relaxed many starts in the small cell (sites, bonds made or broken, spins and random moves), and the best of those in the main cell. HSE06 then relaxed the best few at the charges that might be stable, with further starts where a carrier might settle on one atom. Charged cells have Kumagai and Oba's correction (Phys. Rev. B 89, 195205), by our own code, with the static permittivity. Band edges are the perfect crystal's in the same functional, a hybrid's from a coarse mesh plus r²SCAN's change to a fine one, and they aren't shifted to the measured gap. A hybrid's band edges have the atoms where its own relaxed perfect supercell has them. As a check of the size, r²SCAN's lowest structures were relaxed again in the large cell. There is no spin–orbit coupling, dispersion term or vibrational energy. Each run's spin is collinear and fixed. Open shells with no net spin were tried only on dangling bonds in a covalent crystal, or where some moments had turned over by themselves. Holes on separate anions were mostly tried only with parallel spins, so their net spin is undecided.", "known_error": "Against 60 measured levels of pairs, most of them in Si and none a deep one in an oxide, this method's HSE06 missed by 0.09 eV on average and by at most 0.42, so close levels or spins may be in the wrong order, and 14 of the 60 came out metastable or at or beyond a band's edge. Against 18 measured binding energies HSE06 missed by 0.21 eV on average and by at most 0.74, nearly always binding too strongly. Other functionals' values weren't checked against measurements. Levels in wide-gap oxides and nitrides are probably less sure, since they move with the share of exact exchange. The large cell moved about 95% of r²SCAN's levels and bindings by 0.09 eV or less, though it tends to move a layered host's further. Searching 61 defects again, with three times the random moves, found a lower state in HSE06 for 5 of them, by 0.2 to 0.5 eV, and at 7 of 183 stable charges.", "definitions": "The two parts are nearest neighbours of their kinds of site, and an interstitial lies beside its partner or on an atom beside it. A binding energy is the separate parts' energy less the pair's, so it's positive where they attract. At a fixed charge the parts share it in the cheapest way that their counted states allow, which may leave a hole (h⁺) or an electron (e⁻) to the crystal. At a given Fermi level each has its own stable charge, and electrons come and go at that level. A neutral defect is the lowest of its neutral state and its charged ones with their carriers given to the crystal, at the band's edge or self-trapped. Each charge has the lowest sites, shape and spin that were found for it, so a level may join states on unlike sites. Levels are thermodynamic. Stable charges, structures and unlabelled values are HSE06's. A level at or just beyond an edge is of a localised state, and may lie inside the real gap, above all where HSE06's is too narrow. Another functional's values are for the same charges, from its own valence band, and may lie outside its own gap. They're left out where no such state was obtained in it, or its lowest isn't counted. A state isn't counted if a carrier has over 30% of its weight spread on the far half of the atoms, so shallow, hydrogen-like levels are missing, and such a donor or acceptor shows as charged across the gap. Nor is one in which the host breaks down at an extreme charge, by joining its anions with more holes than the parts bring or by further atoms leaving their sites, though most that have a milder charge's shape do count, as do most pairs with v_O at +2. Such states weren't searched in full. A state's energy is its cell's less the perfect cell's, with its electrons exchanged at the valence band's top and no reservoir for its atoms. Its nearest atoms are in Å from its middle. An atom's moment is the spin in its share of the cell, which can be a neighbour's dangling bond's. A small v is a vacancy.", "notes_with_values_in_HSE06_unless_they_name_another_method": ["Some of these results are doubtful; see the notes after them."], "band_gap_eV": {"HSE06": 1.33, "r2SCAN": 1.0}, "binding_energies": {"at_fixed_charge": [{"reaction": "P_S(-1) + Re_Mo(+1) → P_S–Re_Mo(0)", "binding_eV": {"HSE06": 0.71, "r2SCAN": 0.68, "r2SCAN_in_the_large_cell": 0.64}}], "by_fermi_level_in_HSE06": [{"fermi_level": "the valence band's top", "reaction": "P_S(-1) + Re_Mo(+1) → P_S–Re_Mo(0)", "binding_eV": {"HSE06": 0.71}}, {"fermi_level": "mid-gap", "reaction": "P_S(-1) + Re_Mo(+1) → P_S–Re_Mo(0)", "binding_eV": {"HSE06": 0.71}}, {"fermi_level": "the conduction band's bottom", "reaction": "P_S(-1) + Re_Mo(0) → P_S–Re_Mo(0) + e⁻", "binding_eV": {"HSE06": 0.35}}], "between_neutral_defects_in_HSE06": {"binding_eV": {"HSE06": 1.68}, "with_their_carriers_in_the_crystal": ["P_S(-1)"]}, "further_apart_in_r2SCAN": {"charge": 0, "about": "Some pairings beyond nearest neighbours, on the nearest pair's kinds of site, each relaxed once at its spin, with no search. A negative energy means that it's bound more strongly.", "pairings": [{"sites_apart_Å": 3.98, "energy_above_the_nearest_pair_eV": {"r2SCAN": 0.27}}, {"sites_apart_Å": 4.61, "energy_above_the_nearest_pair_eV": {"r2SCAN": 0.49}}, {"sites_apart_Å": 5.08, "energy_above_the_nearest_pair_eV": {"r2SCAN": 0.29}}, {"sites_apart_Å": 5.08, "energy_above_the_nearest_pair_eV": {"r2SCAN": 0.3}}]}}, "stable_charges_in_HSE06": [0], "charge_transition_levels": [], "parts_alone": {"P_S": {"stable_charges_in_HSE06": [-1], "charge_transition_levels": []}, "Re_Mo": {"stable_charges_in_HSE06": [1, 0], "charge_transition_levels": [{"transition": "(+1/0)", "above_valence_band_eV": {"HSE06": 0.96, "r2SCAN": 0.81, "r2SCAN_in_the_large_cell": 0.82}, "below_conduction_band_in_HSE06_eV": 0.36}], "levels_at_or_just_beyond_an_edge_in_HSE06": [{"transition": "(0/-1)", "above_valence_band_eV": {"HSE06": 1.4, "r2SCAN": 1.12, "r2SCAN_in_the_large_cell": 1.13}, "below_conduction_band_in_HSE06_eV": -0.07}]}}, "states": [{"method": "HSE06", "charge": 0, "stable_for_fermi_levels_eV": [0.0, 1.33], "net_spin_μB": 0, "structure": "One P lies on a 3-fold site of S, with 1 Re at 2.42 Å, 2 Mo at 2.43 Å and 3 S at 3.12 to 3.13 Å. One Re lies on a 6-fold site of Mo, with 5 S at 2.36 to 2.37 Å and 1 P at 2.42 Å. Those two atoms are 2.42 Å apart.", "energy_eV": {"HSE06": -5762.779}, "of_which_Kumagai_Oba_correction_eV": 0, "nearest_atoms": ["P -0.78 -0.45 0.80", "Re 0.78 0.45 -0.80", "S -0.78 -0.45 -2.33", "S 2.34 -0.45 0.74", "S 0.78 2.25 0.74", "S 2.36 -0.46 -2.32", "S 0.78 2.28 -2.32", "Mo -2.37 0.46 -0.80", "Mo -0.78 -2.28 -0.80", "S -2.37 -3.19 0.75", "S -2.38 2.28 0.75", "S -3.95 -0.45 0.74", "S 0.78 -3.20 0.75", "Mo 2.37 3.19 -0.79", "Mo 3.95 0.45 -0.79", "Mo 2.37 -2.29 -0.79", "Mo -0.80 3.20 -0.79"]}], "search": {"charges_tried": [-2, -1, 0, 1, 2], "r2SCAN_relaxations_in_the_small_cell": 161, "r2SCAN_relaxations_in_the_main_cell": 5, "HSE06_relaxations": 1}, "host_crystal": {"lattice": "measured (Physical Review B 65, 0921051, 2002), with the atoms relaxed in r²SCAN", "primitive_cell_Å": ["3.1690 0.0000 0.0000", "-1.5845 2.7444 0.0000", "0.0000 0.0000 12.3240"], "atoms_Å": ["Mo 0.0000 1.8296 3.0810", "Mo 1.5845 0.9148 9.2430", "S 0.0000 1.8296 7.6898", "S 1.5845 0.9148 4.6342", "S 1.5845 0.9148 1.5278", "S 0.0000 1.8296 10.7962"], "static_permittivity_in_r2SCAN_xx_yy_zz": [14.9, 14.9, 6.0], "supercells": {"small": {"atoms": 72, "nearest_image_Å": 11}, "main": {"atoms": 120, "nearest_image_Å": 12.7, "matrix": [[4, 0, 0], [0, -1, -1], [3, 5, 0]], "k_point": [0.23, 0.27, 0.25]}, "large": {"atoms": 240, "nearest_image_Å": 17.6}}}, "notes_on_the_results": {"notes_with_values_in_HSE06_unless_they_name_another_method": ["P_S(0) has a state whose carrier is too diffuse for this cell (32% of it is on the far half of the atoms), which isn't counted. As the cell gives it, it would be stable by up to 0.06 eV, so a level near that band may be missing.", "HSE06's donor level of Re_Mo is probably too deep, since a review's effective-mass estimate (Krasheninnikov and others, Beilstein J. Nanotechnol. 17, 454) is 0.1 to 0.2 eV for the ionisation of such dopants in bulk crystals like MoS₂."]}, "run_times": ["search of many r²SCAN relaxations, four at a time, in the small cell, 9 runs (72 atoms): 389 to 2,593 s each on 16 vCPUs (AMD EPYC).", "r²SCAN relaxation, in the main cell, 12 runs: 50 to 152 s each on 8 vCPUs (AMD EPYC).", "HSE06 band edges, in the primitive cell (6 atoms): 14 s on 32 vCPUs (AMD EPYC).", "r²SCAN band edges, in the primitive cell, 2 runs (6 atoms): 10 s each on 32 vCPUs (AMD EPYC).", "HSE06 relaxation, in the main cell, 2 runs: 6 s each on one H100.", "r²SCAN relaxation, in the large cell: 50 s on 32 vCPUs (AMD EPYC).", "r²SCAN relaxation, in the large cell: 5 s on one H100.", "HSE06 band edges, in the primitive cell (6 atoms): 107 s on 16 vCPUs (Intel Xeon)."]}